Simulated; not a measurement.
{"film": "amorphous In–Ga–Zn oxide (In:Ga:Zn = 1:4:1)", "defect": "one F in place of an O", "series": "F atoms in place of O in amorphous In–Ga–Zn oxide (In:Ga:Zn = 1:4:1), from site to site", "method": "Plane-wave PAW DFT in our DFT code, at the one k-point (¼, ¼, ¼) and at the film's own fixed lattice. r²SCAN found the structures, with the middle of a smooth cutoff at 330 eV in the searches and then at 540 eV. HSE06, DD-PBE0 and HISS are single points at those structures, at 510 eV. DD-PBE0 has 1/ε∞ = 0.294 of exact exchange, by the film's calculated ε∞, and HISS is a double range-separated hybrid. An even number of electrons was relaxed without spin, and then tested for a lower magnetic state in r²SCAN, but not in the hybrids. \"HSE06, relaxed\" is no single point, but has each structure converged again in HSE06. At each charge DFT relaxed starting structures about the site. Where a first round of those gave a form of the wanted sort, with an even number of electrons, a learned potential proposed more. The lowest form of that sort was taken, which needn't be the lowest in the cell. Where hops were searched, it then settled, step by step, into any lower minimum that it reaches with its charge kept, either over less than 0.2 eV or, if that minimum is no hop away, by a way no higher than its lowest hop. The film wasn't annealed about it. At +1 it's the ion F⁻ at the chosen O's site, or within 2.5 Å of it. At −1, r²SCAN searched for a form that traps two further electrons on metals, of which one lies within 4.2 Å of that site or of the ion. Where there is none, or the level (+1/−1) lies over the conduction edge, it's a shallow donor as far as this search shows, and any such trap is at most metastable. Its starts had the ion at or beside its site, so that form and level are for an ion that has had no time to diffuse away. Parting into a neutral vacancy and a distant ion is often lower, and is estimated apart, where both were calculated. That adds the vacancy's formation energy to that of the added ion that is its cell's lowest in r²SCAN, with no interaction or barrier. Charge 0 wasn't searched, since all three traps of one electron that we tested gave it to the band in a larger cell. A formation energy has the Fermi level at the same method's conduction edge, counts F from ½F₂ and O from ½O₂ at rest, and has Kumagai and Oba's correction for a charge's images. A level (q/q′) is the Fermi level at which those charges' lowest forms tie. Unless they say otherwise, levels are counted from the same method's conduction edge in the perfect cell, with its atoms at rest, so a positive one is in the band. The valence edge is that cell's highest filled level, and a level under it means that the holes would rather be in the band. Two charges' forms may lie at different places, and what is calculated from both then includes the energy of that move. The edges are from a 2×2×2 mesh through Γ. Electrons that spread over more than a quarter of the atoms are the band's, and give no value. Atoms' charges and spins, lengths and harmonic wavenumbers are r²SCAN's, the last with all but the defect's own atoms held. A free energy adds the ideal gases, those atoms' modes and an O₂'s spin states, less the chosen O's three modes for each O of the film that those atoms include or replace, and no other change in the film's vibrations or edges. To see whether the glass itself had relaxed, each of r²SCAN's forms was undone and relaxed, which can miss a gain. A form one hop away wasn't, and may include one. It's the end of a hop that was recorded, and others may end lower. In, Ga and Zn count as bonded to O, F or N within 2.65, 2.35 and 2.5 Å, and to Cl within 0.35 more. Two anions are bonded within 2.1 Å, or 2.3 with Cl. A metal's count of O leaves out an added O₂. Its bond to O is broken or made if it passes that length by 0.15 Å on both sides. Coordinates are in Å from the middle of the defect's anions, or from the O that has most of a lone hole, as are a form's distances to the chosen site and to other forms. The film's change leaves out any atom that is added or taken out, with its bonds.", "film's_making": "The film is modelled by 8 cubic, periodic and stoichiometric cells of 174 atoms, with no surface and no hydrogen of their own. A learned potential cooled each from a melt, at 10 K/ps from 1,900 to 700 K, at no pressure. r²SCAN relaxed the cells to zero pressure, though a cube keeps a shear stress of about 1 GPa, and aged them: it put a vacancy (neutral, and +2) or a proton at each O, or a hydride beside each metal atom, relaxed, undid that and relaxed again, and kept any form that was over 0.04 eV lower with no O–O or metal–metal bond. A wider search can still find lower ones. A sputtered or ALD film isn't made so, and its structure may differ.", "known_errors": "At 30 sites of ten such defects in three compositions, r²SCAN's search was repeated with up to twice the starts and other random shakes. Of their 55 forms, 51 kept their energy within 0.05 eV. The other four differed by 0.3 to 0.5 eV (20 to 35% of r²SCAN's mean gap), two each way, so a search can miss a lower form. The two that fell were among the five traps beside F or Cl, so the level (+1/−1) may well be too high, there by 0.15 eV. In cells four times as large, relaxed again in r²SCAN at the lower cutoff and with no new search, 55 formation energies moved by 0.13 eV, and 39 levels by 0.12 (root mean squares; both about 9% of that gap). Those of charged added O, of two holes and of two trapped electrons moved by up to 0.5. At the same structures, 16 r²SCAN levels differed in VASP by 0.04 eV, and 47 formation energies by 0.08 (root mean squares; 3 and 6% of that gap). From each method's conduction edge, 27 two-electron levels of added O, and of N, F or Cl in an O's place, lay on average 0.60 eV higher in r²SCAN than in the RPA with G₀W₀'s edge, and 0.42 higher in HSE06 (20 and 14% of G₀W₀'s gap). DD-PBE0's and HISS's differed from the RPA's by 2 and 4% of it (root mean squares).", "lab_check": "No energy or level of this defect in an amorphous film was compared with a measurement, so those and their trends with composition are unchecked. In crystals, the enthalpies of making ZnF₂ and GaF₃ from their metals' oxides and F₂, with O₂ given off, were compared with measured ones, at 298 K and with r²SCAN's harmonic modes. HSE06's were 2.5% off (0.05 eV for each F; a root mean square), within our bar of 0.2 eV, r²SCAN's and DD-PBE0's 3%, and HISS's 6%. In crystalline In₂O₃ and ZnO, r²SCAN's search found no form that traps further electrons. That agrees with measured films of In₂O₃ and (Mg,Zn)O, in which F is a shallow donor, though most of their F gives no carrier. HSE06's gap of amorphous InGaZnO₄ is 21% under measured ones, and DD-PBE0's and HISS's are 8 to 9% over.", "cell": {"atoms": "In12 Ga48 Zn12 O102", "side_Å": 12.82, "film's_density_g/cm³": 5.53}, "site": "cell 2, site 164 (Ga3), an O that was chosen at random, apart from its cell's others", "that_O_in_the_perfect_film": {"its_metals_(and_how_many_O_each_has)": "Ga at 1.83 Å (4 O), Ga at 1.92 Å (4 O), Ga at 2.15 Å (5 O)", "Bader_charge_e": -1.33, "electron's_potential_energy_over_the_mean_at_O_eV": -0.16, "atoms_within_3.5_Å_of_it_xyz": "O 0.00 0.00 0.00; Ga -0.10 -1.56 -0.95; Ga -1.62 0.24 1.01; Ga 1.09 1.15 1.45; O -0.65 1.32 2.14; Ga 1.90 -1.63 1.32; O 0.61 -2.77 0.39; O 2.74 0.16 0.94; O -2.47 -1.42 1.13; O -1.77 -1.96 -1.55; O 1.59 2.59 0.42; O -2.88 1.07 -0.07; O 1.03 -0.82 2.79; Ga -2.03 2.08 -1.32; O -1.12 1.39 -2.72; Zn 0.79 1.21 -2.97; O 1.00 -2.33 -2.22; O -1.12 3.23 -0.24; O 2.42 0.10 -2.45"}, "cell's_gap_eV": {"r²SCAN": 1.83, "HSE06": 2.99, "DD-PBE0": 4.13, "HISS": 3.94, "HSE06, relaxed": 3.02}, "calculated_static_permittivity_in_the_correction": 11.9, "charges": [{"charge": "+1", "starting_structures": "26", "it_is": "a fluoride ion", "its_anions": [{"atom": "F", "its_metals_(and_how_many_O_each_has)": "Ga at 1.83 Å (3 O)", "Bader_charge_e": -0.79}], "from_the_chosen_site_Å": 0.46, "film's_change": {"furthest_move": "Ga by 1.03 Å", "move_over_0.5_Å": "1 Ga", "bonds_made": "1 Ga–O"}, "atoms_within_3.5_Å_xyz": "F 0.00 0.00 0.00; Ga -0.38 -1.67 -0.64; Ga 0.79 1.08 1.94; O 2.50 0.10 1.26; O 0.24 -2.71 0.79; Ga 1.65 -1.68 1.64; O 1.27 2.47 0.81; Zn 0.48 1.13 -2.63; O -0.98 1.29 2.45; O 2.14 0.01 -2.13; O -1.45 1.26 -2.37; O -2.07 -1.96 -1.19; Ga -2.32 1.93 -0.93; O 0.71 -2.44 -1.90; Ga 3.18 -0.07 -0.54; O 0.76 -0.76 3.05; Ga -2.61 0.46 2.05; O -3.23 1.01 0.35; O 2.67 -2.14 0.07; O -1.42 3.16 0.05", "its_own_atoms'_wavenumbers_cm⁻¹": [474, 186, 165], "formation_energy_eV": {"r²SCAN": -0.49, "HSE06": -0.17, "DD-PBE0": 0.34, "HISS": 0.39, "HSE06, relaxed": -0.13}, "of_which_the_images'_correction_in_r²SCAN_eV": 0.1, "to_add_for_a_free_energy_eV": {"against": "1 bar of F₂ and 0.2 bar of O₂", "100 °C": -0.07, "250 °C": -0.11, "400 °C": -0.14}}, {"charge": "−1", "starting_structures": "49, of which 28 shared their charge with a band, or had no bond to hold it", "it_is": "a fluoride ion, with two electrons trapped near it", "its_anions": [{"atom": "F", "its_metals_(and_how_many_O_each_has)": "Ga at 2.05 Å (5 O), Ga at 2.09 Å (2 O), Ga at 2.16 Å (5 O)", "Bader_charge_e": -0.81}], "trapped_electrons": {"of_the_highest_filled_level": "Ga with 2 O has 27% (and gains 0.75 e), Zn with 4 O has 15% (and gains 0.26 e)", "closest_of_those_metals": "Ga–Zn at 2.39 Å, against 3.54 in the perfect film"}, "from_the_chosen_site_Å": 0.74, "film's_change": {"furthest_move": "Ga by 1.04 Å", "move_over_0.5_Å": "2 Ga and 1 O", "bonds_broken": "1 Ga–O", "bonds_made": "1 Ga–O and 1 Zn–O"}, "atoms_within_3.5_Å_xyz": "F 0.00 0.00 0.00; Ga 1.39 -1.14 0.99; Ga -0.60 -0.37 -1.97; Ga 0.58 1.54 1.40; O 0.60 -0.24 2.51; O 2.41 0.69 0.77; O 0.52 -2.75 0.32; O -1.21 1.82 1.90; O 2.52 -1.45 -0.54; O -2.16 -1.34 -1.72; O 1.03 2.95 0.25; O 0.41 -1.93 -2.51; Ga 3.05 0.45 -1.07; O -3.07 -0.79 1.03; Ga -2.84 1.05 1.46; O 2.10 0.51 -2.68", "its_own_atoms'_wavenumbers_cm⁻¹": [323, 236, 208], "trapped_electrons'_Kohn–Sham_level_from_the_conduction_edge_eV": {"r²SCAN": -0.11, "HSE06": -0.64, "DD-PBE0": -1.59, "HISS": -1.09, "HSE06, relaxed": -0.83}, "formation_energy_eV": {"r²SCAN": 0.71, "HSE06": 0.62, "DD-PBE0": 0.21, "HISS": 0.56, "HSE06, relaxed": 0.57}, "of_which_the_images'_correction_in_r²SCAN_eV": 0.12, "to_add_for_a_free_energy_eV": {"against": "1 bar of F₂ and 0.2 bar of O₂", "100 °C": -0.07}}], "between_the_charges'_forms_in_r²SCAN_Å": {"+1 and −1": 0.8}, "levels_from_the_conduction_edge_eV": {"(+1/−1)": {"r²SCAN": 0.6, "HSE06": 0.39, "DD-PBE0": -0.07, "HISS": 0.09, "HSE06, relaxed": 0.35}}, "stablest_of_these_charges_at_the_conduction_edge,_before_any_hop": {"r²SCAN": "+1", "HSE06": "+1", "DD-PBE0": "−1", "HISS": "+1", "HSE06, relaxed": "+1"}, "those_methods_agree_on_it": false, "formation_energy_of_this_site's_bare_vacancy,_before_any_settling_elsewhere,_by_charge_eV": {"+2": {"r²SCAN": 3.93, "HSE06": 4.17, "DD-PBE0": 5.2, "HISS": 5.3, "HSE06, relaxed": 4.22}, "0": {"r²SCAN": 4.03, "HSE06": 3.86, "DD-PBE0": 3.94, "HISS": 4.22, "HSE06, relaxed": 3.86}}, "energy_of_filling_it_from_½F₂,_with_electrons_at_the_conduction_edge_eV": {"from charge 0 to +1": {"r²SCAN": -4.51, "HSE06": -4.03, "DD-PBE0": -3.6, "HISS": -3.83, "HSE06, relaxed": -3.99}, "from charge +2 to +1": {"r²SCAN": -4.42, "HSE06": -4.34, "DD-PBE0": -4.87, "HISS": -4.91, "HSE06, relaxed": -4.35}}, "if_it_parts_into_that_vacancy_and_a_distant_ion": {"added_ions_compared_in_this_cell": 2, "formation_energy_of_the_lowest_at_−1_eV": {"r²SCAN": -3.48, "HSE06": -3.48, "DD-PBE0": -4.04, "HISS": -4.18, "HSE06, relaxed": -3.51}, "its_sum_with_the_neutral_vacancy's_eV": {"r²SCAN": 0.54, "HSE06": 0.38, "DD-PBE0": -0.1, "HISS": 0.03, "HSE06, relaxed": 0.35}, "that_sum_over_the_searched_form_at_−1_eV": {"r²SCAN": -0.17, "HSE06": -0.24, "DD-PBE0": -0.3, "HISS": -0.53, "HSE06, relaxed": -0.22}, "level_(+1/−1)_with_that_sum,_from_the_conduction_edge_eV": {"r²SCAN": 0.52, "HSE06": 0.27, "DD-PBE0": -0.22, "HISS": -0.18, "HSE06, relaxed": 0.24}}, "notes": ["At charge −1, in r²SCAN, the highest filled level lies over the conduction edge or within 0.3 eV of it, so in a larger cell the band may take its electrons.", "In r²SCAN, HSE06, HISS and relaxed HSE06 it's a shallow donor here, unless the ion can leave its site behind, and this form at −1 is at most metastable."], "note_on_the_runs": "A run of rough relaxations has up to four, with the time of all and the steps of the longest.", "run_times": ["rough r²SCAN relaxations of a search, in our DFT code, 37 runs (174 atoms): 140 to 2,729 s each on 4 vCPUs (AMD EPYC, Intel Xeon).", "relaxations with a learned potential, and not DFT (174 atoms): 7 s on one shared H100.", "r²SCAN relaxation and single point, in our DFT code, 3 runs (174 atoms): 178 to 306 s each on 8 vCPUs (AMD EPYC, Intel Xeon).", "single points in HSE06, DD-PBE0, HISS, with the search for lower states, in our DFT code, 3 runs (174 atoms): 40 to 41 s each on one H100.", "HSE06 relaxation and single point, in our DFT code, 3 runs (174 atoms): 22 to 23 s each on one H100.", "r²SCAN force constants by finite differences, in our DFT code, 3 runs (174 atoms): 224 to 613 s each on 8 vCPUs (AMD EPYC, Intel Xeon).", "the molecule F₂ in each method, with its modes, in our DFT code (2 atoms): 341 s on 8 vCPUs (Intel Xeon).", "the molecule O₂ in each method, in our DFT code (2 atoms): 68 s on one H200.", "rough r²SCAN relaxations of a search, in our DFT code (174 atoms): 54 s on 8 vCPUs (AMD EPYC).", "single points in r²SCAN, HSE06, DD-PBE0, HISS, with the search for lower states, in our DFT code (174 atoms): 160 s on one H100.", "single points in HSE06, with the search for lower states, in our DFT code (174 atoms): 41 s on one H100."]}